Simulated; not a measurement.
{"formula": "Y4FeGa12", "space_group": "Im-3m", "property": "phonon spectrum", "method": {"name": "harmonic phonons by finite displacements in r²SCAN", "program": "The DFT code for the forces and phonopy 4.13 for the interpolation, with our own scripts for the force constants and sums", "known_error": "In our tests on crystals that r²SCAN makes magnetic metals, the highest optical frequency at Γ, without any longitudinal shift, was typically 4% from the measured one and at worst 19% (12 crystals), but it gave a stable ferromagnet (hcp Co) a large imaginary mode in two programs."}, "notes": ["The force constants are from frozen waves at 3 distinct wavevectors, on a superlattice that is at least 14 Å across.", "The electrons are smeared by 0.15 eV, which weakens any anomaly that comes from the Fermi surface.", "The sums over the modes are given whether or not the crystal survives to each temperature, and leave out anharmonicity, thermal expansion, the electrons' part and the spins' part.", "The k-points can move a metal's low modes far: in our tests a denser mesh raised one by half in one metal, and made a large imaginary one real in another.", "An instability that the Fermi surface causes between the calculated wavevectors could be missed, as could a weak one to a uniform strain.", "The Debye temperature is that of a Debye spectrum with the same mean frequency, and can lie far from the usual one, which rests on the sound waves.", "The dispersion's lines are in the reciprocal axes of the conventional cell, and run from Γ up to the wave that doubles the primitive cell. A point with * is interpolated, which is least sure for the lowest branches, and can make a real mode imaginary.", "The remaining notes are on the crystal's structure and ground state.", "r²SCAN puts the magnetic metals Cr, Fe and Co too low in energy beside many of their compounds, so one that has been made can seem unstable, most of all where that element is among its competing phases.", "r²SCAN can give a metal moments that are too large, or that the real one lacks, and can choose the wrong order."], "values": {"has_imaginary_modes": false, "highest_frequency_cm-1": 236, "optical_frequencies_at_gamma_cm-1": [81, 81, 81, 94, 100, 100, 105, 105, 105, 118, 118, 118, 126, 126, 126, 129, 129, 129, 132, 132, 132, 134, 134, 134, 139, 151, 151, 151, 160, 162, 162, 162, 167, 167, 172, 172, 185, 185, 185, 199, 199, 199, 210, 210, 210, 235, 235, 235], "frequencies_at_zone_boundary_cm-1": {"N": [61, 64, 70, 72, 74, 87, 87, 94, 97, 98, 101, 102, 105, 113, 113, 116, 120, 120, 128, 129, 131, 132, 133, 134, 140, 140, 141, 142, 143, 144, 145, 147, 155, 164, 168, 169, 174, 180, 183, 185, 190, 190, 194, 195, 204, 207, 208, 210, 233, 235, 236], "H": [66, 66, 66, 90, 90, 90, 92, 92, 93, 93, 93, 99, 101, 101, 101, 104, 104, 104, 128, 128, 128, 138, 138, 138, 144, 149, 149, 149, 160, 160, 160, 160, 160, 160, 165, 165, 171, 171, 171, 171, 171, 175, 200, 200, 200, 215, 215, 215, 236, 236, 236]}, "dispersion_cm-1": {"(ζ, 0, 0)": {"ζ = 0": [0, 0, 0, 81, 81, 81, 94, 100, 100, 105, 105, 105, 118, 118, 118, 126, 126, 126, 129, 129, 129, 132, 132, 132, 134, 134, 134, 139, 151, 151, 151, 160, 162, 162, 162, 167, 167, 172, 172, 185, 185, 185, 199, 199, 199, 210, 210, 210, 234, 234, 234], "ζ = 1/2*": [51, 51, 77, 77, 77, 85, 88, 93, 94, 104, 104, 106, 106, 108, 109, 119, 119, 119, 124, 127, 129, 129, 130, 131, 138, 138, 140, 140, 144, 151, 151, 161, 161, 163, 164, 169, 170, 174, 182, 182, 189, 189, 199, 202, 203, 203, 209, 209, 235, 235, 235], "ζ = 1": [66, 66, 66, 90, 90, 90, 92, 92, 93, 93, 93, 99, 101, 101, 101, 104, 104, 104, 128, 128, 128, 138, 138, 138, 144, 149, 149, 149, 160, 160, 160, 160, 160, 160, 165, 165, 171, 171, 171, 171, 171, 175, 200, 200, 200, 215, 215, 215, 236, 236, 236]}, "(ζ, ζ, 0)": {"ζ = 0": [0, 0, 0, 81, 81, 81, 94, 100, 100, 105, 105, 105, 118, 118, 118, 126, 126, 126, 129, 129, 129, 132, 132, 132, 134, 134, 134, 139, 151, 151, 151, 160, 162, 162, 162, 167, 167, 172, 172, 185, 185, 185, 199, 199, 199, 210, 210, 210, 234, 234, 234], "ζ = 1/4*": [37, 38, 64, 75, 78, 83, 87, 94, 98, 104, 107, 110, 112, 112, 112, 120, 124, 126, 126, 129, 130, 131, 131, 133, 134, 139, 140, 140, 140, 145, 150, 151, 155, 166, 167, 169, 172, 180, 181, 185, 186, 189, 195, 201, 203, 204, 208, 209, 234, 235, 235], "ζ = 1/2": [61, 64, 70, 72, 74, 87, 87, 94, 97, 98, 101, 102, 105, 113, 113, 116, 120, 120, 128, 129, 131, 132, 133, 134, 140, 140, 141, 142, 143, 144, 145, 147, 155, 164, 168, 169, 174, 180, 183, 185, 190, 190, 194, 195, 204, 207, 208, 210, 233, 235, 236]}, "(ζ, ζ, ζ)": {"ζ = 0": [0, 0, 0, 81, 81, 81, 94, 100, 100, 105, 105, 105, 118, 118, 118, 126, 126, 126, 129, 129, 129, 132, 132, 132, 134, 134, 134, 139, 151, 151, 151, 160, 162, 162, 162, 167, 167, 172, 172, 185, 185, 185, 199, 199, 199, 210, 210, 210, 234, 234, 234], "ζ = 1/2*": [74, 74, 74, 76, 76, 76, 83, 83, 83, 86, 86, 107, 107, 107, 125, 125, 125, 128, 132, 132, 132, 135, 135, 135, 139, 139, 140, 143, 153, 153, 153, 159, 159, 159, 162, 162, 162, 167, 167, 176, 188, 188, 188, 206, 206, 212, 212, 212, 234, 234, 234], "ζ = 1": [66, 66, 66, 90, 90, 90, 92, 92, 93, 93, 93, 99, 101, 101, 101, 104, 104, 104, 128, 128, 128, 138, 138, 138, 144, 149, 149, 149, 160, 160, 160, 160, 160, 160, 165, 165, 171, 171, 171, 171, 171, 175, 200, 200, 200, 215, 215, 215, 236, 236, 236]}}, "density_of_states": {"bin_width_cm-1": 20, "percent_of_modes": [0, 0, 2, 8, 11, 12, 18, 14, 11, 9, 9, 6]}, "mean_frequency_cm-1": 143, "mean_frequency_by_element_cm-1": {"Y": 150, "Fe": 194, "Ga": 136}, "debye_temperature_of_the_mean_frequency_K": 274, "widest_gap_cm-1": 18, "branch_groups": [{"branches": 48, "range_cm-1": [0, 215], "kinetic_energy_percent": {"Ga": 73, "Y": 25}}, {"branches": 3, "range_cm-1": [233, 236], "kinetic_energy_percent": {"Fe": 67, "Ga": 32}}], "zero_point_energy_meV_per_atom": 26.6, "vibrational_free_energy_meV_per_atom": {"50 K": 26, "100 K": 22, "200 K": 1, "298 K": -32, "600 K": -174, "1000 K": -424}, "vibrational_entropy_J_per_K_mol_atoms": {"50 K": 3.6, "100 K": 12.7, "200 K": 26.9, "298 K": 36.2, "600 K": 53.3, "1000 K": 65.9}, "isochoric_heat_capacity_J_per_K_mol_atoms": {"50 K": 8.3, "100 K": 17.6, "200 K": 22.7, "298 K": 23.9, "600 K": 24.7, "1000 K": 24.8}, "isochoric_specific_heat_at_298_K_J_per_g_K": 0.325, "mean_on_site_force_constant_N_per_m": {"Y": 130, "Fe": 136, "Ga": 83}, "rms_displacement_along_one_axis_at_298_K_Å": {"Y": 0.08, "Fe": 0.082, "Ga": 0.091}, "rms_displacement_along_one_axis_at_0_K_Å": {"Y": 0.039, "Fe": 0.043, "Ga": 0.045}}, "structure": {"cell": {"a": 8.553}, "sites": [["Y", "8c", 0.25, 0.25, 0.25], ["Fe", "2a", 0, 0, 0], ["Ga", "12d", 0.25, 0, 0.5], ["Ga", "12e", 0.2898, 0, 0]], "relaxed_in": "r²SCAN", "starting_structure": "a measured one from the Crystallography Open Database"}, "ground_state": {"method": "r²SCAN", "program": "dft", "energy_above_hull_meV_per_atom": 21, "magnetic_order": "ferromagnetic"}, "notes_on_the_results": {"notes": ["The zone's boundary is listed only where a wave doubles the cell. The softest mode there has 66% of its kinetic energy on Ga and 34% on Y, and moves the atoms mostly across the wavevector.", "The forces are those of its calculated ferromagnetic order at 0 K."]}, "run_times": {"this_property": ["r²SCAN single point, 19 runs (spin-polarised): from 25 s (17 atoms, 256 k-points) to 5.9 min (34 atoms, 128 k-points) on 16 vCPUs, summing to 66 min.", "phonopy, phonon spectrum and thermal properties from given force constants (17 atoms): 2 s on 4 vCPUs (AMD EPYC).", "phonopy, phonon density of states from given force constants (17 atoms): 2 s on 4 vCPUs (AMD EPYC).", "phonopy, phonon dispersion from given force constants (17 atoms): 2 s on 4 vCPUs (AMD EPYC).", "Together these used 18 vCPU-hours."]}}